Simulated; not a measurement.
{"formula": "In2SiS3", "space_group": "P-1", "property": "relaxed structure and formation energy", "method": {"name": "r²SCAN+rVV10", "program": "dft", "known_error": "On layered crystals in our tests, it missed measured formation enthalpies by 0.08 eV per atom and volumes by 1.9% on average. Its competing phases and elements may have used any of our builds. Put on one zero, their energies agreed within 0.13 meV per atom in nine of ten, but about one magnetic run in fifty ended in another state."}, "notes": ["The hull is built from a list of measured and predicted phases of these elements, in the same method. Most of those were relaxed by a learned potential and then loosely by DFT, which in a few left the potential's cell as it was.", "A label such as In1 counts that element's sites, in the structure's order.", "The formation energy is relative to fcc In, diamond Si and orthorhombic S₈.", "The gap in r²SCAN+rVV10 is typically 20 to 30% too narrow, by our tests."], "structure": {"cell": {"a": 6.272, "b": 6.607, "c": 8.201, "alpha": 113.68, "beta": 93.75, "gamma": 101.52}, "sites": [["In", "2i", -0.0137, 0.1159, 0.3459], ["In", "2i", 0.2857, 0.738, 0.097], ["Si", "2i", 0.4506, 0.5716, 0.6821], ["S", "2i", 0.1219, 0.517, 0.724], ["S", "2i", 0.3246, 0.2708, 0.0784], ["S", "2i", 0.4984, 0.7499, 0.5097]], "relaxed_in": "r²SCAN+rVV10", "before_relaxation": {"source": "a calculated one from the Alexandria database", "space_group": "P-1", "cell": {"a": 6.594, "b": 6.784, "c": 8.349, "alpha": 113.83, "beta": 91.18, "gamma": 102.03}, "sites": [["In", "2i", 0.0076, 0.1427, 0.3402], ["In", "2i", 0.2932, 0.7317, 0.1013], ["Si", "2i", 0.4464, 0.5656, 0.679], ["S", "2i", 0.1325, 0.5097, 0.7295], ["S", "2i", 0.3369, 0.2828, 0.0938], ["S", "2i", 0.496, 0.7462, 0.5124]]}}, "values": {"formation_energy_eV_per_atom": -0.57, "energy_above_hull_meV_per_atom": 90, "cohesive_energy_eV_per_atom": 3.79, "band_gap_eV": 1.49, "gap_is_direct": false, "least_direct_gap_eV": 1.76, "density_g_per_cm3": 3.91, "volume_Å3_per_atom": 25.08, "magnetic_order": "none", "dimensions_of_bonding": 2, "is_polar": false, "nearest_neighbours_Å": {"Si–S": 2.08, "In–S": 2.82}, "neighbours": {"In1": "6 S at 2.90 to 3.52 Å and 2 In at 3.45 and 3.49 Å [1 more S at 3.89 Å]", "In2": "3 S (1 at 2.82, 1 at 2.91 and 1 at 3.09 Å), 1 Si at 3.43 Å and 1 In at 3.49 Å [InS₃, with angles of 75, 85 and 88°; 4 more S at 3.51 to 3.55 Å]", "Si": "4 S (1 at 2.08, 1 at 2.10 and 2 at 2.18 Å) [SiS₄ tetrahedron, angles 96 to 115°]", "S1": "1 Si at 2.10 Å and 3 In (1 at 2.82, 1 at 2.90 and 1 at 3.09 Å)", "S2": "1 Si at 2.08 Å and 5 In at 2.91 to 3.55 Å", "S3": "2 Si at 2.18 Å (84° apart) and 1 In at 3.19 Å"}, "shortest_distances_of_other_pairs_Å": {"Si–Si": 2.9}, "lowest_mixture_of_other_formulas": [{"formula": "InS", "space_group": "Pnnm", "share_of_atoms": 0.5, "formation_energy_eV_per_atom": -0.706, "structure_is_from": "the Materials Project"}, {"formula": "InSiS3", "space_group": "P-31m", "share_of_atoms": 0.417, "formation_energy_eV_per_atom": -0.735, "structure_is_by_analogy": true}, {"formula": "Si", "share_of_atoms": 0.083}], "energy_above_that_mixture_meV_per_atom": 90}, "notes_on_the_results": {"notes": ["DFT reaches this structure both by itself and after a learned potential has taken the relaxation's first steps. No distortion of lower symmetry was looked for, except any that an order of spins or orbitals brings, so the crystal may be unstable against one.", "Through its 6 S, In1 shares edges with 2 In and 3 Si, and corners with 8 In (In–S–In 88 to 157°) and 2 Si. Through its 3 S, In2 shares edges with 1 In and 1 Si, and corners with 6 In (In–S–In 88 to 157°) and 1 Si. Through its 4 S, Si shares edges with 4 In and 1 Si, and corners with 3 In.", "The strongest bonds, judged by their lengths, form layers, and the shortest contact between those is S–S at 3.37 Å.", "Another structure of this formula, one built by analogy with a form of Tl₂SiS₃, in space group P-1 too but with its atoms arranged differently, lies 6 meV per atom below the crystal. That structure has a formation energy of −0.576 eV per atom and 25.0 Å³ per atom, and is listed with 12 atoms in its primitive cell. On its own mesh of k-points, that structure's gap is 0.9 eV in r²SCAN+rVV10 (a full calculation, which looks between those k-points, may find it up to 1 eV narrower, or closed).", "No moments survive from a start with parallel spins.", "The band gap is indirect, from a point near k = (0.42, 0.38, −0.2) to a point near k = (−0.17, 0.4, 0.2). The least direct gap lies at a point near k = (0.25, 0.5, −0.27). Here k is in the reciprocal axes of the conventional cell."]}, "run_times": {"relaxation_and_ground_state": ["The learned potential PET-MAD, first guess at the structure, which DFT may not use (12 atoms): 14 s on 4 vCPUs (Intel Xeon).", "r²SCAN+rVV10 single point, 2 runs (12 atoms, 36 k-points, spin-polarised): 11 to 17 s each on 4 vCPUs (Intel Xeon 6975P-C).", "r²SCAN+rVV10 relaxation, 3 runs (12 atoms): from 11 s (24 k-points, 7 steps) to 25 s (36 k-points, 9 steps) on 4 vCPUs, summing to 49 s.", "r²SCAN+rVV10 relaxation (12 atoms, 144 k-points, 2 steps): 14 s on 16 vCPUs (Intel Xeon).", "r²SCAN+rVV10 single point with band energies (12 atoms, 36 k-points, bands at 151 k-points): 12 s on 16 vCPUs (Intel Xeon).", "r²SCAN+rVV10 single point with band energies, 2 runs (12 atoms, 36 k-points): 9 s (bands at 45 k-points) and 39 s (bands at 98 k-points) on 4 vCPUs.", "Together these used 16 vCPU-minutes."]}}